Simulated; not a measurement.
{"series": "interstitial H in a stack of amorphous Al₂O₃ on amorphous SiO₂, by its depth at interface 1, amorphous Al₂O₃ under amorphous SiO₂", "what_changes": "its depth, and with it the local bonds and strain, and the potential of any built-in field, which in a glass is an accident of this small cell", "about": "These values are gathered from the members' own records, and the series may have further members that aren't given here. A pair of members is compared in the methods that have both. The methods disagree on it if two put it in opposite orders, each by more than any stated margin, and it's otherwise too close to tell if one is within that margin. Signs are counted likewise. A percentage is null where the mean size is within the margin. Agreement between methods doesn't show that they're right.", "quantities": [{"quantity": "the formation energy of charge +1, in eV, with atoms exchanged with their elements and the Fermi level at the valence edge of amorphous Al₂O₃", "methods_and_checks": ["Plane-wave PAW DFT, with waves that fade out about a cutoff of 510 eV and end at 561, the one k-point (¼, ¼, ¼) and 0.01 eV of Gaussian smearing. The meta-GGA r²SCAN and the screened hybrid HSE06 each relaxed all the atoms, at a fixed lattice. Each cell is a periodic stack of 200 to 350 atoms or so, and a charge's images are corrected for in a model of layered dielectrics. Each charge has the lowest form that a search found near that site with the charge kept at the defect. Where a level lies outside the stack's gap, one of its charges is only metastable, and may lie several eV over a form that gives its carrier to the bands. A layer's band edges are calculated apart, in the same functional on a k-mesh, and lined up by the potential at its inner atoms. They are the bulk material's, and lack a thin layer's confinement, though a monolayer's are those of the lone sheet. A crystal's have r²SCAN's shift from spin–orbit coupling, which nothing else has, and a glass's lie in the tails of its bands. Against 10 measured levels of dangling bonds at Si and SiC under SiO₂, HSE06 was 0.58 eV off on average (28% of the gap). That failed our check, as it did no better between like cases than predicting no change. On Si its +1/0 levels were on average 0.31 eV too low (28%), and its 0/−1 levels 0.13 eV too high (12%). On SiC those of a C adatom over a second-layer C, which may not be the measured centre, were 2.01 eV too high (62%). Against 46 measured levels of main-group defects in bulk crystals, placed in the middle of such stacks' channels, HSE06 gave a value for 43, and was 0.13 eV off on average (7% of the gap). That missed our marks, but beat predicting no change between like cases. Against 24 measured levels of transition metals placed likewise, HSE06 was 0.18 eV off on average (13% of the gap). That passed our check. Against 9 measured levels in insulators, which are less surely assigned, HSE06 gave a value for 7, and was 0.54 eV off on average (8% of the insulator's calculated gap), mostly too low. That missed our marks, but beat predicting no change between like cases. Against 36 measured valence offsets at insulators, HSE06 was 0.73 eV off on average (36% of their size), mostly too low. That missed our marks, but beat predicting no change between like cases. HSE06's isotropic hyperfine couplings were a median of 22% from 9 measured ones. That missed our marks, but beat predicting no change between like cases."], "members": [{"member": "5.6 Å into the amorphous Al₂O₃ from interface 1, amorphous Al₂O₃ under amorphous SiO₂ (started beside O98)", "note": "In HSE06 these atoms have left their sites in the clean stack, by up to 1.5 Å: in charge 0, O94. The energies and levels of such a charge include that rearrangement. In charge 0 the atoms ended in different forms in HSE06 and r²SCAN, so part of their difference is one of structure. In HSE06's charge 0 the H is no atom or hydride, but still a proton on an anion, and each electron beyond charge +1 lies on the stack's own atoms beside it.", "HSE06": -3.12, "HISS": -3.73, "r²SCAN": -2.15}, {"member": "4.7 Å into the amorphous Al₂O₃ from interface 1, amorphous Al₂O₃ under amorphous SiO₂ (started beside O175)"}, {"member": "3.2 Å into the amorphous Al₂O₃ from interface 1, amorphous Al₂O₃ under amorphous SiO₂ (started beside O194)", "note": "In HSE06 these atoms have left their sites in the clean stack, by up to 1.9 Å: in charge 0, O194. The energies and levels of such a charge include that rearrangement. In charge +1 the atoms ended in different forms in HSE06 and r²SCAN, so part of their difference is one of structure. In HSE06's charge 0 the H is no atom or hydride, but still a proton on an anion, and each electron beyond charge +1 lies on the stack's own atoms beside it.", "HSE06": -3.14, "HISS": -3.78, "r²SCAN": -2.29}, {"member": "3.2 Å into the amorphous Al₂O₃ from interface 1, amorphous Al₂O₃ under amorphous SiO₂ (started beside O118)", "note": "In HSE06's charge 0 the H is no atom or hydride, but still a proton on an anion, and each electron beyond charge +1 lies on the stack's own atoms beside it.", "HSE06": -3.13, "HISS": -3.78, "r²SCAN": -2.25}, {"member": "0.3 Å into the amorphous Al₂O₃ from interface 1, amorphous Al₂O₃ under amorphous SiO₂ (started beside O128)", "HSE06": -3.0, "HISS": -3.68, "r²SCAN": -2.07}, {"member": "1.3 Å into the amorphous SiO₂ from interface 1, amorphous Al₂O₃ under amorphous SiO₂ (started beside O196)", "HSE06": -3.13, "HISS": -3.79, "r²SCAN": -2.2}, {"member": "2.3 Å into the amorphous SiO₂ from interface 1, amorphous Al₂O₃ under amorphous SiO₂ (started beside O124)", "note": "In charge 0 the atoms ended in different forms in HSE06 and r²SCAN, so part of their difference is one of structure.", "HSE06": -2.77, "HISS": -3.46, "r²SCAN": -1.82}, {"member": "4.8 Å into the amorphous SiO₂ from interface 1, amorphous Al₂O₃ under amorphous SiO₂ (started beside O211)", "note": "In HSE06 these atoms have left their sites in the clean stack, by up to 2.2 Å: in charge +1, O206. The energies and levels of such a charge include that rearrangement. In HSE06's charge 0 the H is no atom or hydride, but still a proton on an anion, and each electron beyond charge +1 lies on the stack's own atoms beside it. A cell of twice the area moves HSE06's energy of charge 0 by -0.46 eV and −1 by -0.33 eV, so the values aren't converged to better than that.", "HSE06": -3.0, "HISS": -3.7, "r²SCAN": -1.99}]}, {"quantity": "the level +1/−1, in eV over the valence edge of amorphous Al₂O₃", "methods_and_checks": ["Plane-wave PAW DFT, with waves that fade out about a cutoff of 510 eV and end at 561, the one k-point (¼, ¼, ¼) and 0.01 eV of Gaussian smearing. The meta-GGA r²SCAN and the screened hybrid HSE06 each relaxed all the atoms, at a fixed lattice. Each cell is a periodic stack of 200 to 350 atoms or so, and a charge's images are corrected for in a model of layered dielectrics. Each charge has the lowest form that a search found near that site with the charge kept at the defect. Where a level lies outside the stack's gap, one of its charges is only metastable, and may lie several eV over a form that gives its carrier to the bands. A layer's band edges are calculated apart, in the same functional on a k-mesh, and lined up by the potential at its inner atoms. They are the bulk material's, and lack a thin layer's confinement, though a monolayer's are those of the lone sheet. A crystal's have r²SCAN's shift from spin–orbit coupling, which nothing else has, and a glass's lie in the tails of its bands. Against 10 measured levels of dangling bonds at Si and SiC under SiO₂, HSE06 was 0.58 eV off on average (28% of the gap). That failed our check, as it did no better between like cases than predicting no change. On Si its +1/0 levels were on average 0.31 eV too low (28%), and its 0/−1 levels 0.13 eV too high (12%). On SiC those of a C adatom over a second-layer C, which may not be the measured centre, were 2.01 eV too high (62%). Against 46 measured levels of main-group defects in bulk crystals, placed in the middle of such stacks' channels, HSE06 gave a value for 43, and was 0.13 eV off on average (7% of the gap). That missed our marks, but beat predicting no change between like cases. Against 24 measured levels of transition metals placed likewise, HSE06 was 0.18 eV off on average (13% of the gap). That passed our check. Against 9 measured levels in insulators, which are less surely assigned, HSE06 gave a value for 7, and was 0.54 eV off on average (8% of the insulator's calculated gap), mostly too low. That missed our marks, but beat predicting no change between like cases. Against 36 measured valence offsets at insulators, HSE06 was 0.73 eV off on average (36% of their size), mostly too low. That missed our marks, but beat predicting no change between like cases. HSE06's isotropic hyperfine couplings were a median of 22% from 9 measured ones. That missed our marks, but beat predicting no change between like cases."], "members": [{"member": "in charge +1, 5.6 Å into the amorphous Al₂O₃ from interface 1, amorphous Al₂O₃ under amorphous SiO₂; in charge −1, 3.2 Å into the amorphous Al₂O₃ from interface 1, amorphous Al₂O₃ under amorphous SiO₂ (started beside O98)", "note": "In HSE06 these atoms have left their sites in the clean stack, by up to 1.5 Å: in charge 0, O94. The energies and levels of such a charge include that rearrangement. In charge 0 the atoms ended in different forms in HSE06 and r²SCAN, so part of their difference is one of structure. In HSE06's charge 0 the H is no atom or hydride, but still a proton on an anion, and each electron beyond charge +1 lies on the stack's own atoms beside it.", "HSE06": 3.77, "HISS": 4.46, "TASK": 3.16, "r²SCAN": 2.85}, {"member": "in charge +1, 4.7 Å into the amorphous Al₂O₃ from interface 1, amorphous Al₂O₃ under amorphous SiO₂; in charge −1, 3.7 Å into the amorphous Al₂O₃ from interface 1, amorphous Al₂O₃ under amorphous SiO₂ (started beside O175)", "HSE06": 3.43, "HISS": 4.12, "TASK": 2.66, "r²SCAN": 2.51}, {"member": "in charge +1, 3.2 Å into the amorphous Al₂O₃ from interface 1, amorphous Al₂O₃ under amorphous SiO₂; in charge −1, 3.9 Å into the amorphous Al₂O₃ from interface 1, amorphous Al₂O₃ under amorphous SiO₂ (started beside O194)", "note": "In HSE06 these atoms have left their sites in the clean stack, by up to 1.9 Å: in charge 0, O194. The energies and levels of such a charge include that rearrangement. In charge +1 the atoms ended in different forms in HSE06 and r²SCAN, so part of their difference is one of structure. In HSE06's charge 0 the H is no atom or hydride, but still a proton on an anion, and each electron beyond charge +1 lies on the stack's own atoms beside it.", "HSE06": 3.62, "HISS": 4.31, "TASK": 2.87, "r²SCAN": 2.72}, {"member": "in charge +1, 3.2 Å into the amorphous Al₂O₃ from interface 1, amorphous Al₂O₃ under amorphous SiO₂; in charge −1, 3.7 Å into the amorphous Al₂O₃ from interface 1, amorphous Al₂O₃ under amorphous SiO₂ (started beside O118)", "note": "In HSE06's charge 0 the H is no atom or hydride, but still a proton on an anion, and each electron beyond charge +1 lies on the stack's own atoms beside it.", "HSE06": 3.81, "HISS": 4.48, "TASK": 3.13, "r²SCAN": 2.92}, {"member": "in charge +1, 0.3 Å into the amorphous Al₂O₃ from interface 1, amorphous Al₂O₃ under amorphous SiO₂; in charge −1, 1.9 Å into the amorphous Al₂O₃ from interface 1, amorphous Al₂O₃ under amorphous SiO₂ (started beside O128)", "HSE06": 3.68, "HISS": 4.39, "TASK": 2.85, "r²SCAN": 2.76}, {"member": "in charge +1, 1.3 Å into the amorphous SiO₂ from interface 1, amorphous Al₂O₃ under amorphous SiO₂; in charge −1, 1.4 Å into the amorphous SiO₂ from interface 1, amorphous Al₂O₃ under amorphous SiO₂ (started beside O196)", "HSE06": 3.87, "HISS": 4.56, "TASK": 3.28, "r²SCAN": 2.97}, {"member": "in charge +1, 2.3 Å into the amorphous SiO₂ from interface 1, amorphous Al₂O₃ under amorphous SiO₂; in charge −1, 3.8 Å into the amorphous SiO₂ from interface 1, amorphous Al₂O₃ under amorphous SiO₂ (started beside O124)", "note": "In charge 0 the atoms ended in different forms in HSE06 and r²SCAN, so part of their difference is one of structure.", "HSE06": 3.74, "HISS": 4.46, "TASK": 2.65, "r²SCAN": 2.84}, {"member": "in charge +1, 4.8 Å into the amorphous SiO₂ from interface 1, amorphous Al₂O₃ under amorphous SiO₂; in charge −1, 5.2 Å into the amorphous SiO₂ from interface 1, amorphous Al₂O₃ under amorphous SiO₂ (started beside O211)", "note": "In HSE06 these atoms have left their sites in the clean stack, by up to 2.2 Å: in charge +1, O206. The energies and levels of such a charge include that rearrangement. In HSE06's charge 0 the H is no atom or hydride, but still a proton on an anion, and each electron beyond charge +1 lies on the stack's own atoms beside it. A cell of twice the area moves HSE06's energy of charge 0 by -0.46 eV and −1 by -0.33 eV, so the values aren't converged to better than that.", "HSE06": 4.12, "HISS": 4.82, "TASK": 3.55, "r²SCAN": 3.16}], "agreement": {"margin": 0.05, "HISS against HSE06": {"on_each_member's_sign": {"agree": 8, "disagree": 0}, "on_each_pair's_order": {"agree": 25, "disagree": 0, "too_close_to_tell": 3}, "mean_difference": 0.695, "mean_absolute_difference_as_percent_of_the_mean_size": 18.5, "mean_absolute_difference_in_changes_between_members_as_percent_of_their_mean_size": 7.4}, "TASK against HSE06": {"on_each_member's_sign": {"agree": 8, "disagree": 0}, "on_each_pair's_order": {"agree": 22, "disagree": 2, "too_close_to_tell": 4}, "mean_difference": -0.736, "mean_absolute_difference_as_percent_of_the_mean_size": 19.6, "mean_absolute_difference_in_changes_between_members_as_percent_of_their_mean_size": 82.9}, "r²SCAN against HSE06": {"on_each_member's_sign": {"agree": 8, "disagree": 0}, "on_each_pair's_order": {"agree": 24, "disagree": 0, "too_close_to_tell": 4}, "mean_difference": -0.914, "mean_absolute_difference_as_percent_of_the_mean_size": 24.3, "mean_absolute_difference_in_changes_between_members_as_percent_of_their_mean_size": 10.3}}}, {"quantity": "the level +1/0, in eV over the valence edge of amorphous Al₂O₃", "methods_and_checks": ["Plane-wave PAW DFT, with waves that fade out about a cutoff of 510 eV and end at 561, the one k-point (¼, ¼, ¼) and 0.01 eV of Gaussian smearing. The meta-GGA r²SCAN and the screened hybrid HSE06 each relaxed all the atoms, at a fixed lattice. Each cell is a periodic stack of 200 to 350 atoms or so, and a charge's images are corrected for in a model of layered dielectrics. Each charge has the lowest form that a search found near that site with the charge kept at the defect. Where a level lies outside the stack's gap, one of its charges is only metastable, and may lie several eV over a form that gives its carrier to the bands. A layer's band edges are calculated apart, in the same functional on a k-mesh, and lined up by the potential at its inner atoms. They are the bulk material's, and lack a thin layer's confinement, though a monolayer's are those of the lone sheet. A crystal's have r²SCAN's shift from spin–orbit coupling, which nothing else has, and a glass's lie in the tails of its bands. Against 10 measured levels of dangling bonds at Si and SiC under SiO₂, HSE06 was 0.58 eV off on average (28% of the gap). That failed our check, as it did no better between like cases than predicting no change. On Si its +1/0 levels were on average 0.31 eV too low (28%), and its 0/−1 levels 0.13 eV too high (12%). On SiC those of a C adatom over a second-layer C, which may not be the measured centre, were 2.01 eV too high (62%). Against 46 measured levels of main-group defects in bulk crystals, placed in the middle of such stacks' channels, HSE06 gave a value for 43, and was 0.13 eV off on average (7% of the gap). That missed our marks, but beat predicting no change between like cases. Against 24 measured levels of transition metals placed likewise, HSE06 was 0.18 eV off on average (13% of the gap). That passed our check. Against 9 measured levels in insulators, which are less surely assigned, HSE06 gave a value for 7, and was 0.54 eV off on average (8% of the insulator's calculated gap), mostly too low. That missed our marks, but beat predicting no change between like cases. Against 36 measured valence offsets at insulators, HSE06 was 0.73 eV off on average (36% of their size), mostly too low. That missed our marks, but beat predicting no change between like cases. HSE06's isotropic hyperfine couplings were a median of 22% from 9 measured ones. That missed our marks, but beat predicting no change between like cases."], "members": [{"member": "in charge +1, 5.6 Å into the amorphous Al₂O₃ from interface 1, amorphous Al₂O₃ under amorphous SiO₂; in charge 0, 3.0 Å into the amorphous Al₂O₃ from interface 1, amorphous Al₂O₃ under amorphous SiO₂ (started beside O98)", "note": "In HSE06 these two charges are never the lowest together. In HSE06 these atoms have left their sites in the clean stack, by up to 1.5 Å: in charge 0, O94. The energies and levels of such a charge include that rearrangement. In charge 0 the atoms ended in different forms in HSE06 and r²SCAN, so part of their difference is one of structure. In HSE06's charge 0 the H is no atom or hydride, but still a proton on an anion, and each electron beyond charge +1 lies on the stack's own atoms beside it.", "HSE06": 4.7, "HISS": 5.38, "TASK": 4.2, "r²SCAN": 3.95}, {"member": "in charge +1, 4.7 Å into the amorphous Al₂O₃ from interface 1, amorphous Al₂O₃ under amorphous SiO₂; in charge 0, 2.1 Å into the amorphous Al₂O₃ from interface 1, amorphous Al₂O₃ under amorphous SiO₂ (started beside O175)", "note": "In HSE06 these two charges are never the lowest together."}, {"member": "in charge +1, 3.2 Å into the amorphous Al₂O₃ from interface 1, amorphous Al₂O₃ under amorphous SiO₂; in charge 0, 2.6 Å into the amorphous Al₂O₃ from interface 1, amorphous Al₂O₃ under amorphous SiO₂ (started beside O194)", "note": "In HSE06 these two charges are never the lowest together. In HSE06 these atoms have left their sites in the clean stack, by up to 1.9 Å: in charge 0, O194. The energies and levels of such a charge include that rearrangement. In charge +1 the atoms ended in different forms in HSE06 and r²SCAN, so part of their difference is one of structure. In HSE06's charge 0 the H is no atom or hydride, but still a proton on an anion, and each electron beyond charge +1 lies on the stack's own atoms beside it.", "HSE06": 4.85, "HISS": 5.59, "TASK": 4.71, "r²SCAN": 4.08}, {"member": "in charge +1, 3.2 Å into the amorphous Al₂O₃ from interface 1, amorphous Al₂O₃ under amorphous SiO₂; in charge 0, 1.5 Å into the amorphous Al₂O₃ from interface 1, amorphous Al₂O₃ under amorphous SiO₂ (started beside O118)", "note": "In HSE06 these two charges are never the lowest together. In HSE06's charge 0 the H is no atom or hydride, but still a proton on an anion, and each electron beyond charge +1 lies on the stack's own atoms beside it.", "HSE06": 5.37, "TASK": 5.03, "r²SCAN": 4.43}, {"member": "in charge +1, 0.3 Å into the amorphous Al₂O₃ from interface 1, amorphous Al₂O₃ under amorphous SiO₂; in charge 0, 0.7 Å into the amorphous SiO₂ from interface 1, amorphous Al₂O₃ under amorphous SiO₂ (started beside O128)", "note": "In HSE06 these two charges are never the lowest together.", "HSE06": 5.32, "HISS": 6.0, "TASK": 4.53, "r²SCAN": 4.26}, {"member": "in charge +1, 1.3 Å into the amorphous SiO₂ from interface 1, amorphous Al₂O₃ under amorphous SiO₂; in charge 0, 3.6 Å into the amorphous SiO₂ from interface 1, amorphous Al₂O₃ under amorphous SiO₂ (started beside O196)", "note": "In HSE06 these two charges are never the lowest together.", "HSE06": 5.42, "HISS": 6.07, "TASK": 4.53, "r²SCAN": 4.45}, {"member": "in charge +1, 2.3 Å into the amorphous SiO₂ from interface 1, amorphous Al₂O₃ under amorphous SiO₂; in charge 0, 5.1 Å into the amorphous SiO₂ from interface 1, amorphous Al₂O₃ under amorphous SiO₂ (started beside O124)", "note": "In HSE06 these two charges are never the lowest together. In charge 0 the atoms ended in different forms in HSE06 and r²SCAN, so part of their difference is one of structure.", "HSE06": 5.04, "HISS": 5.72, "TASK": 4.05, "r²SCAN": 4.09}, {"member": "in charge +1, 4.8 Å into the amorphous SiO₂ from interface 1, amorphous Al₂O₃ under amorphous SiO₂; in charge 0, 4.7 Å into the amorphous SiO₂ from interface 1, amorphous Al₂O₃ under amorphous SiO₂ (started beside O211)", "note": "In HSE06 these two charges are never the lowest together. In HSE06 these atoms have left their sites in the clean stack, by up to 2.2 Å: in charge +1, O206. The energies and levels of such a charge include that rearrangement. In HSE06's charge 0 the H is no atom or hydride, but still a proton on an anion, and each electron beyond charge +1 lies on the stack's own atoms beside it. A cell of twice the area moves HSE06's energy of charge 0 by -0.46 eV and −1 by -0.33 eV, so the values aren't converged to better than that.", "HSE06": 4.68, "HISS": 5.45, "TASK": 3.95, "r²SCAN": 3.69}]}, {"quantity": "the formation energy of charge −1, in eV, with atoms exchanged with their elements and the Fermi level at the valence edge of amorphous Al₂O₃", "methods_and_checks": ["Plane-wave PAW DFT, with waves that fade out about a cutoff of 510 eV and end at 561, the one k-point (¼, ¼, ¼) and 0.01 eV of Gaussian smearing. The meta-GGA r²SCAN and the screened hybrid HSE06 each relaxed all the atoms, at a fixed lattice. Each cell is a periodic stack of 200 to 350 atoms or so, and a charge's images are corrected for in a model of layered dielectrics. Each charge has the lowest form that a search found near that site with the charge kept at the defect. Where a level lies outside the stack's gap, one of its charges is only metastable, and may lie several eV over a form that gives its carrier to the bands. A layer's band edges are calculated apart, in the same functional on a k-mesh, and lined up by the potential at its inner atoms. They are the bulk material's, and lack a thin layer's confinement, though a monolayer's are those of the lone sheet. A crystal's have r²SCAN's shift from spin–orbit coupling, which nothing else has, and a glass's lie in the tails of its bands. Against 10 measured levels of dangling bonds at Si and SiC under SiO₂, HSE06 was 0.58 eV off on average (28% of the gap). That failed our check, as it did no better between like cases than predicting no change. On Si its +1/0 levels were on average 0.31 eV too low (28%), and its 0/−1 levels 0.13 eV too high (12%). On SiC those of a C adatom over a second-layer C, which may not be the measured centre, were 2.01 eV too high (62%). Against 46 measured levels of main-group defects in bulk crystals, placed in the middle of such stacks' channels, HSE06 gave a value for 43, and was 0.13 eV off on average (7% of the gap). That missed our marks, but beat predicting no change between like cases. Against 24 measured levels of transition metals placed likewise, HSE06 was 0.18 eV off on average (13% of the gap). That passed our check. Against 9 measured levels in insulators, which are less surely assigned, HSE06 gave a value for 7, and was 0.54 eV off on average (8% of the insulator's calculated gap), mostly too low. That missed our marks, but beat predicting no change between like cases. Against 36 measured valence offsets at insulators, HSE06 was 0.73 eV off on average (36% of their size), mostly too low. That missed our marks, but beat predicting no change between like cases. HSE06's isotropic hyperfine couplings were a median of 22% from 9 measured ones. That missed our marks, but beat predicting no change between like cases."], "members": [{"member": "3.9 Å into the amorphous Al₂O₃ from interface 1, amorphous Al₂O₃ under amorphous SiO₂ (started beside O194)", "note": "In HSE06 these atoms have left their sites in the clean stack, by up to 1.9 Å: in charge 0, O194. The energies and levels of such a charge include that rearrangement. In charge +1 the atoms ended in different forms in HSE06 and r²SCAN, so part of their difference is one of structure. In HSE06's charge 0 the H is no atom or hydride, but still a proton on an anion, and each electron beyond charge +1 lies on the stack's own atoms beside it.", "HSE06": 4.11, "HISS": 4.84, "r²SCAN": 3.15}, {"member": "3.7 Å into the amorphous Al₂O₃ from interface 1, amorphous Al₂O₃ under amorphous SiO₂ (started beside O175)", "HSE06": 4.48, "HISS": 5.18, "r²SCAN": 3.6}, {"member": "3.7 Å into the amorphous Al₂O₃ from interface 1, amorphous Al₂O₃ under amorphous SiO₂ (started beside O118)", "note": "In HSE06's charge 0 the H is no atom or hydride, but still a proton on an anion, and each electron beyond charge +1 lies on the stack's own atoms beside it.", "HSE06": 4.48, "HISS": 5.18, "r²SCAN": 3.6}, {"member": "3.2 Å into the amorphous Al₂O₃ from interface 1, amorphous Al₂O₃ under amorphous SiO₂ (started beside O98)", "note": "In HSE06 these atoms have left their sites in the clean stack, by up to 1.5 Å: in charge 0, O94. The energies and levels of such a charge include that rearrangement. In charge 0 the atoms ended in different forms in HSE06 and r²SCAN, so part of their difference is one of structure. In HSE06's charge 0 the H is no atom or hydride, but still a proton on an anion, and each electron beyond charge +1 lies on the stack's own atoms beside it.", "HSE06": 4.43, "HISS": 5.19, "r²SCAN": 3.55}, {"member": "1.9 Å into the amorphous Al₂O₃ from interface 1, amorphous Al₂O₃ under amorphous SiO₂ (started beside O128)", "HSE06": 4.36, "HISS": 5.1, "r²SCAN": 3.45}, {"member": "1.4 Å into the amorphous SiO₂ from interface 1, amorphous Al₂O₃ under amorphous SiO₂ (started beside O196)", "HSE06": 4.6, "HISS": 5.32, "r²SCAN": 3.74}, {"member": "3.8 Å into the amorphous SiO₂ from interface 1, amorphous Al₂O₃ under amorphous SiO₂ (started beside O124)", "note": "In charge 0 the atoms ended in different forms in HSE06 and r²SCAN, so part of their difference is one of structure.", "HSE06": 4.7, "HISS": 5.45, "r²SCAN": 3.85}, {"member": "5.2 Å into the amorphous SiO₂ from interface 1, amorphous Al₂O₃ under amorphous SiO₂ (started beside O211)", "note": "In HSE06 these atoms have left their sites in the clean stack, by up to 2.2 Å: in charge +1, O206. The energies and levels of such a charge include that rearrangement. In HSE06's charge 0 the H is no atom or hydride, but still a proton on an anion, and each electron beyond charge +1 lies on the stack's own atoms beside it. A cell of twice the area moves HSE06's energy of charge 0 by -0.46 eV and −1 by -0.33 eV, so the values aren't converged to better than that.", "HSE06": 5.24, "HISS": 5.93, "r²SCAN": 4.32}], "agreement": {"margin": 0.05, "all methods": {"on_each_member's_sign": {"agree": 8, "disagree": 0}, "on_each_pair's_order": {"agree": 25, "disagree": 0, "too_close_to_tell": 3}}, "HISS against HSE06": {"on_each_member's_sign": {"agree": 8, "disagree": 0}, "on_each_pair's_order": {"agree": 25, "disagree": 0, "too_close_to_tell": 3}, "mean_difference": 0.724, "mean_absolute_difference_as_percent_of_the_mean_size": 15.9, "mean_absolute_difference_in_changes_between_members_as_percent_of_their_mean_size": 8.6}, "r²SCAN against HSE06": {"on_each_member's_sign": {"agree": 8, "disagree": 0}, "on_each_pair's_order": {"agree": 25, "disagree": 0, "too_close_to_tell": 3}, "mean_difference": -0.893, "mean_absolute_difference_as_percent_of_the_mean_size": 19.6, "mean_absolute_difference_in_changes_between_members_as_percent_of_their_mean_size": 11.5}}}, {"quantity": "the level 0/−1, in eV over the valence edge of amorphous Al₂O₃", "methods_and_checks": ["Plane-wave PAW DFT, with waves that fade out about a cutoff of 510 eV and end at 561, the one k-point (¼, ¼, ¼) and 0.01 eV of Gaussian smearing. The meta-GGA r²SCAN and the screened hybrid HSE06 each relaxed all the atoms, at a fixed lattice. Each cell is a periodic stack of 200 to 350 atoms or so, and a charge's images are corrected for in a model of layered dielectrics. Each charge has the lowest form that a search found near that site with the charge kept at the defect. Where a level lies outside the stack's gap, one of its charges is only metastable, and may lie several eV over a form that gives its carrier to the bands. A layer's band edges are calculated apart, in the same functional on a k-mesh, and lined up by the potential at its inner atoms. They are the bulk material's, and lack a thin layer's confinement, though a monolayer's are those of the lone sheet. A crystal's have r²SCAN's shift from spin–orbit coupling, which nothing else has, and a glass's lie in the tails of its bands. Against 10 measured levels of dangling bonds at Si and SiC under SiO₂, HSE06 was 0.58 eV off on average (28% of the gap). That failed our check, as it did no better between like cases than predicting no change. On Si its +1/0 levels were on average 0.31 eV too low (28%), and its 0/−1 levels 0.13 eV too high (12%). On SiC those of a C adatom over a second-layer C, which may not be the measured centre, were 2.01 eV too high (62%). Against 46 measured levels of main-group defects in bulk crystals, placed in the middle of such stacks' channels, HSE06 gave a value for 43, and was 0.13 eV off on average (7% of the gap). That missed our marks, but beat predicting no change between like cases. Against 24 measured levels of transition metals placed likewise, HSE06 was 0.18 eV off on average (13% of the gap). That passed our check. Against 9 measured levels in insulators, which are less surely assigned, HSE06 gave a value for 7, and was 0.54 eV off on average (8% of the insulator's calculated gap), mostly too low. That missed our marks, but beat predicting no change between like cases. Against 36 measured valence offsets at insulators, HSE06 was 0.73 eV off on average (36% of their size), mostly too low. That missed our marks, but beat predicting no change between like cases. HSE06's isotropic hyperfine couplings were a median of 22% from 9 measured ones. That missed our marks, but beat predicting no change between like cases."], "members": [{"member": "in charge 0, 2.6 Å into the amorphous Al₂O₃ from interface 1, amorphous Al₂O₃ under amorphous SiO₂; in charge −1, 3.9 Å into the amorphous Al₂O₃ from interface 1, amorphous Al₂O₃ under amorphous SiO₂ (started beside O194)", "note": "In HSE06 these two charges are never the lowest together. In HSE06 these atoms have left their sites in the clean stack, by up to 1.9 Å: in charge 0, O194. The energies and levels of such a charge include that rearrangement. In charge +1 the atoms ended in different forms in HSE06 and r²SCAN, so part of their difference is one of structure. In HSE06's charge 0 the H is no atom or hydride, but still a proton on an anion, and each electron beyond charge +1 lies on the stack's own atoms beside it.", "HISS": 3.03, "TASK": 1.03, "r²SCAN": 1.36}, {"member": "in charge 0, 3.0 Å into the amorphous Al₂O₃ from interface 1, amorphous Al₂O₃ under amorphous SiO₂; in charge −1, 3.2 Å into the amorphous Al₂O₃ from interface 1, amorphous Al₂O₃ under amorphous SiO₂ (started beside O98)", "note": "In HSE06 these two charges are never the lowest together. In HSE06 these atoms have left their sites in the clean stack, by up to 1.5 Å: in charge 0, O94. The energies and levels of such a charge include that rearrangement. In charge 0 the atoms ended in different forms in HSE06 and r²SCAN, so part of their difference is one of structure. In HSE06's charge 0 the H is no atom or hydride, but still a proton on an anion, and each electron beyond charge +1 lies on the stack's own atoms beside it.", "HSE06": 2.85, "HISS": 3.54, "TASK": 2.12, "r²SCAN": 1.75}, {"member": "in charge 0, 2.1 Å into the amorphous Al₂O₃ from interface 1, amorphous Al₂O₃ under amorphous SiO₂; in charge −1, 3.7 Å into the amorphous Al₂O₃ from interface 1, amorphous Al₂O₃ under amorphous SiO₂ (started beside O175)", "note": "In HSE06 these two charges are never the lowest together.", "HSE06": 1.91, "HISS": 2.6, "TASK": 1.05, "r²SCAN": 1.18}, {"member": "in charge 0, 1.5 Å into the amorphous Al₂O₃ from interface 1, amorphous Al₂O₃ under amorphous SiO₂; in charge −1, 3.7 Å into the amorphous Al₂O₃ from interface 1, amorphous Al₂O₃ under amorphous SiO₂ (started beside O118)", "note": "In HSE06 these two charges are never the lowest together. In HSE06's charge 0 the H is no atom or hydride, but still a proton on an anion, and each electron beyond charge +1 lies on the stack's own atoms beside it.", "TASK": 1.22, "r²SCAN": 1.41}, {"member": "in charge 0, 0.7 Å into the amorphous SiO₂ from interface 1, amorphous Al₂O₃ under amorphous SiO₂; in charge −1, 1.9 Å into the amorphous Al₂O₃ from interface 1, amorphous Al₂O₃ under amorphous SiO₂ (started beside O128)", "note": "In HSE06 these two charges are never the lowest together.", "HSE06": 2.04, "HISS": 2.78, "TASK": 1.18, "r²SCAN": 1.25}, {"member": "in charge 0, 3.6 Å into the amorphous SiO₂ from interface 1, amorphous Al₂O₃ under amorphous SiO₂; in charge −1, 1.4 Å into the amorphous SiO₂ from interface 1, amorphous Al₂O₃ under amorphous SiO₂ (started beside O196)", "note": "In HSE06 these two charges are never the lowest together.", "HSE06": 2.31, "HISS": 3.04, "TASK": 2.03, "r²SCAN": 1.48}, {"member": "in charge 0, 5.1 Å into the amorphous SiO₂ from interface 1, amorphous Al₂O₃ under amorphous SiO₂; in charge −1, 3.8 Å into the amorphous SiO₂ from interface 1, amorphous Al₂O₃ under amorphous SiO₂ (started beside O124)", "note": "In HSE06 these two charges are never the lowest together. In charge 0 the atoms ended in different forms in HSE06 and r²SCAN, so part of their difference is one of structure.", "HSE06": 2.43, "HISS": 3.19, "TASK": 1.25, "r²SCAN": 1.58}, {"member": "in charge 0, 4.7 Å into the amorphous SiO₂ from interface 1, amorphous Al₂O₃ under amorphous SiO₂; in charge −1, 5.2 Å into the amorphous SiO₂ from interface 1, amorphous Al₂O₃ under amorphous SiO₂ (started beside O211)", "note": "In HSE06 these two charges are never the lowest together. In HSE06 these atoms have left their sites in the clean stack, by up to 2.2 Å: in charge +1, O206. The energies and levels of such a charge include that rearrangement. In HSE06's charge 0 the H is no atom or hydride, but still a proton on an anion, and each electron beyond charge +1 lies on the stack's own atoms beside it. A cell of twice the area moves HSE06's energy of charge 0 by -0.46 eV and −1 by -0.33 eV, so the values aren't converged to better than that.", "HSE06": 3.55, "HISS": 4.18, "TASK": 3.15, "r²SCAN": 2.63}]}, {"quantity": "the formation energy of charge 0, in eV, with atoms exchanged with their elements", "methods_and_checks": ["Plane-wave PAW DFT, with waves that fade out about a cutoff of 510 eV and end at 561, the one k-point (¼, ¼, ¼) and 0.01 eV of Gaussian smearing. The meta-GGA r²SCAN and the screened hybrid HSE06 each relaxed all the atoms, at a fixed lattice. Each cell is a periodic stack of 200 to 350 atoms or so, and a charge's images are corrected for in a model of layered dielectrics. Each charge has the lowest form that a search found near that site with the charge kept at the defect. Where a level lies outside the stack's gap, one of its charges is only metastable, and may lie several eV over a form that gives its carrier to the bands. A layer's band edges are calculated apart, in the same functional on a k-mesh, and lined up by the potential at its inner atoms. They are the bulk material's, and lack a thin layer's confinement, though a monolayer's are those of the lone sheet. A crystal's have r²SCAN's shift from spin–orbit coupling, which nothing else has, and a glass's lie in the tails of its bands. Against 10 measured levels of dangling bonds at Si and SiC under SiO₂, HSE06 was 0.58 eV off on average (28% of the gap). That failed our check, as it did no better between like cases than predicting no change. On Si its +1/0 levels were on average 0.31 eV too low (28%), and its 0/−1 levels 0.13 eV too high (12%). On SiC those of a C adatom over a second-layer C, which may not be the measured centre, were 2.01 eV too high (62%). Against 46 measured levels of main-group defects in bulk crystals, placed in the middle of such stacks' channels, HSE06 gave a value for 43, and was 0.13 eV off on average (7% of the gap). That missed our marks, but beat predicting no change between like cases. Against 24 measured levels of transition metals placed likewise, HSE06 was 0.18 eV off on average (13% of the gap). That passed our check. Against 9 measured levels in insulators, which are less surely assigned, HSE06 gave a value for 7, and was 0.54 eV off on average (8% of the insulator's calculated gap), mostly too low. That missed our marks, but beat predicting no change between like cases. Against 36 measured valence offsets at insulators, HSE06 was 0.73 eV off on average (36% of their size), mostly too low. That missed our marks, but beat predicting no change between like cases. HSE06's isotropic hyperfine couplings were a median of 22% from 9 measured ones. That missed our marks, but beat predicting no change between like cases."], "members": [{"member": "3.0 Å into the amorphous Al₂O₃ from interface 1, amorphous Al₂O₃ under amorphous SiO₂ (started beside O98)", "note": "In HSE06 these atoms have left their sites in the clean stack, by up to 1.5 Å: in charge 0, O94. The energies and levels of such a charge include that rearrangement. In charge 0 the atoms ended in different forms in HSE06 and r²SCAN, so part of their difference is one of structure. In HSE06's charge 0 the H is no atom or hydride, but still a proton on an anion, and each electron beyond charge +1 lies on the stack's own atoms beside it.", "HSE06": 1.58, "HISS": 1.65, "r²SCAN": 1.8}, {"member": "2.6 Å into the amorphous Al₂O₃ from interface 1, amorphous Al₂O₃ under amorphous SiO₂ (started beside O194)", "note": "In HSE06 these atoms have left their sites in the clean stack, by up to 1.9 Å: in charge 0, O194. The energies and levels of such a charge include that rearrangement. In charge +1 the atoms ended in different forms in HSE06 and r²SCAN, so part of their difference is one of structure. In HSE06's charge 0 the H is no atom or hydride, but still a proton on an anion, and each electron beyond charge +1 lies on the stack's own atoms beside it.", "HSE06": 1.72, "HISS": 1.81, "r²SCAN": 1.79}, {"member": "2.1 Å into the amorphous Al₂O₃ from interface 1, amorphous Al₂O₃ under amorphous SiO₂ (started beside O175)", "HSE06": 2.56, "HISS": 2.58, "r²SCAN": 2.42}, {"member": "1.5 Å into the amorphous Al₂O₃ from interface 1, amorphous Al₂O₃ under amorphous SiO₂ (started beside O118)", "note": "In HSE06's charge 0 the H is no atom or hydride, but still a proton on an anion, and each electron beyond charge +1 lies on the stack's own atoms beside it."}, {"member": "0.7 Å into the amorphous SiO₂ from interface 1, amorphous Al₂O₃ under amorphous SiO₂ (started beside O128)", "HSE06": 2.32, "HISS": 2.32, "r²SCAN": 2.2}, {"member": "3.6 Å into the amorphous SiO₂ from interface 1, amorphous Al₂O₃ under amorphous SiO₂ (started beside O196)", "HSE06": 2.29, "HISS": 2.28, "r²SCAN": 2.26}, {"member": "4.7 Å into the amorphous SiO₂ from interface 1, amorphous Al₂O₃ under amorphous SiO₂ (started beside O211)", "note": "In HSE06 these atoms have left their sites in the clean stack, by up to 2.2 Å: in charge +1, O206. The energies and levels of such a charge include that rearrangement. In HSE06's charge 0 the H is no atom or hydride, but still a proton on an anion, and each electron beyond charge +1 lies on the stack's own atoms beside it. A cell of twice the area moves HSE06's energy of charge 0 by -0.46 eV and −1 by -0.33 eV, so the values aren't converged to better than that.", "HSE06": 1.69, "HISS": 1.75, "r²SCAN": 1.69}, {"member": "5.1 Å into the amorphous SiO₂ from interface 1, amorphous Al₂O₃ under amorphous SiO₂ (started beside O124)", "note": "In charge 0 the atoms ended in different forms in HSE06 and r²SCAN, so part of their difference is one of structure.", "HSE06": 2.27, "HISS": 2.26, "r²SCAN": 2.27}]}]}